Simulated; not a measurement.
{"formula": "CdGeP2", "space_group": "I-42d", "property": "relaxed structure and ground state", "method": {"name": "vdW-DF2", "program": "VASP 6.6.1", "in_general": "The crystal is relaxed with density functional theory in VASP, a plane-wave PAW code, using vdW-DF2, a nonlocal van der Waals functional, with spin. DFT starts from a learned potential's guess (PET-MAD or PET-OMat) where that lies near the starting structure, and from the starting structure too where the guess goes far. A few collinear magnetic orders are tried wherever a moment survives, and the relaxation keeps the starting symmetry unless such an order lowers it. All this is at 0 K, for perfectly ordered crystals, without zero-point energy, spin–orbit coupling or a Hubbard U. VASP gives the energies, forces and stresses, and our own optimiser moves the atoms and the cell, with the stress corrected for the finite cutoff."}, "values": {"volume_Å3_per_atom": 25.08, "density_g_per_cm3": 4.09, "formation_energy_eV_per_atom": -0.107, "band_gap_eV": 0.0, "magnetic_order": "none"}, "structure": {"cell": {"a": 5.967, "c": 11.272}, "sites": [["Cd", "4a", 0, 0, 0], ["Ge", "4b", 0, 0, 0.5], ["P", "8d", 0.2819, 0.25, 0.125]], "relaxed_in": "vdW-DF2", "starting_structure": "a measured one from the Crystallography Open Database", "before_relaxation": {"space_group": "I-42d", "cell": {"a": 5.738, "c": 10.765}, "sites": [["Cd", "4a", 0, 0, 0], ["Ge", "4b", 0, 0, 0.5], ["P", "8d", 0.2839, 0.25, 0.125]]}}, "measured": ["Measured at an unlisted temperature: a = 5.738 Å and c = 10.765 Å (Zeitschrift für Kristallographie 155, 319, 1981; COD 8103559). The relaxed volume is 13.2% larger. In the measured cell, the relaxed fractional coordinates put every atom within 0.02 Å of its measured place."], "notes_on_the_results": {"notes": ["Relaxed CdGeP₂: space group I-42d, 8 atoms in the primitive cell, 25.08 Å³ per atom, 4.09 g/cm³", "Neighbours: Cd has 4 P at 2.65 Å [CdP₄ tetrahedron, angles 106 to 116°]. Ge has 4 P at 2.43 Å [GeP₄ tetrahedron]. P has 2 Ge at 2.43 Å and 2 Cd at 2.65 Å.", "Formation energy: −0.107 eV per atom, from hcp Cd (space group P6_3/mmc), Ge (space group Fd-3m) and black P (space group Cmce; measured enthalpies start from red P or else from white P, which lies higher).", "Magnetism: no moments survive from a start with parallel spins.", "Band gap (vdW-DF2): none, or under 0.05 eV, as the valence and conduction bands touch or nearly do. They are at most 0.01 eV apart, and the search goes no further. The density of states at the Fermi level, averaged over about 0.1 eV, is under 0.02 per eV per atom."]}, "run_times": {"this_calculation": ["VASP, vdW-DF2 single point, 2 runs (8 atoms): 25 s (3×3×3 k-mesh, spin-polarised, light settings) and 62 s (245 k-points) on 16 vCPUs (AMD EPYC).", "The learned potential PET-OMat, finite-difference Hessian to precondition DFT's relaxation (8 atoms): 8 s on 4 vCPUs (AMD EPYC).", "VASP, vdW-DF2 relaxation (8 atoms, 5×5×5 k-mesh, 3 steps): 62 s on 16 vCPUs (AMD EPYC).", "VASP, vdW-DF2 single point with band energies (8 atoms, 245 k-points, bands at 285 k-points): 4.0 min on 16 vCPUs (AMD EPYC).", "Together these used 1.7 vCPU-hours."]}}